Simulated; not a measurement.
{"formula": "Mg2RhZn", "space_group": "Cmcm", "property": "surface energy and work function", "of": {"face": "(1 1 0)", "terminations": ["2 Zn, with Mg at 0.85 Å beneath it as cut", "Mg, with Rh at 0.82 Å beneath it as cut"]}, "method": {"name": "r²SCAN on a slab", "program": "dft", "known_error": "In our r²SCAN tests, work functions were 0.2 eV too low on average and up to 0.7 (37 faces of 16 crystals), and five elements' mean surface energies within 21% of measurement; compounds' are untested."}, "notes": ["The surface stress is rough: in our test on one face of a metal, it went from 0.8 to 1.9 N/m with the mesh and the thickness.", "The cut breaks 31.3 Mg–Zn (3.01 to 3.03 Å), 7.8 Mg–Mg (2.98 Å), 7.8 Mg–Rh (2.80 Å) and 7.8 Rh–Zn (2.50 Å) bonds per nm², for the two new faces together.", "The slab's two sides differ, so its energy and stress are their means, and any pair of numbers is in the order of the terminations.", "The slab is bare and stoichiometric. A learned potential (PET-OMat) chose its cut and starting positions, from which r²SCAN relaxed it, with its middle held. A reconstruction may have been missed, and no other thickness was tried."], "values": {"mean_surface_energy_J_per_m2": 1.38, "work_function_eV": [4.1, 3.46], "mean_tensile_surface_stress_averaged_over_directions_N_per_m": 1.1, "outer_atoms_move_out_from_slab_middle_A": [{"Zn": -0.15}, {"Mg": -0.08}]}, "structure": {"cell": {"a": 8.041, "b": 6.764, "c": 4.872}, "sites": [["Mg", "8g", 0.1827, 0.3477, 0.25], ["Rh", "4c", 0, 0.6769, 0.25], ["Zn", "4a", 0, 0, 0]], "relaxed_in": "r²SCAN", "starting_structure": "a calculated one from the Open Quantum Materials Database", "slab": {"atoms": 24, "thickness_A": 15.5, "surface_cell": {"a": 4.87, "b": 5.25, "gamma": 90.0}}}, "ground_state": {"method": "r²SCAN", "program": "dft", "energy_above_hull_meV_per_atom": 0, "magnetic_order": "none"}, "notes_on_the_results": {"notes": ["Another cut of this face gives 1.37 J/m²."]}, "run_times": {"this_property": ["The learned potential PET-OMat, first guess at the structure, which DFT may not use (8 atoms): 7 s on 4 vCPUs (Intel Xeon).", "The learned potential PET-OMat, screening and relaxations of candidate slabs, 3 runs (at most 112 atoms): from 44 s (1 face) to 2.8 min (14 faces) on 16 vCPUs, summing to 5.1 min.", "r²SCAN relaxation in a fixed cell, 5 runs (cell with vacuum): from 20 s (24 atoms, 49 k-points, 4 steps) to 2.5 min (48 atoms, 32 k-points, 4 steps) on 16 vCPUs, summing to 5.0 min.", "r²SCAN single point, 10 runs: from 14 s (24 atoms, 96 k-points, cell with vacuum) to 76 s (48 atoms, 72 k-points, cell with vacuum) on 16 vCPUs, summing to 5.6 min.", "Together these used 4.2 vCPU-hours.", "These runs were for 5 cuts of its faces together."]}}